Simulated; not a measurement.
{"material": "amorphous SiO₂/largely crystalline HfO₂ with an oxide layer of 50% Ge and 50% Sr, at 3.6×10¹⁴ cations/cm²", "family": "thinner and thicker dipole layers between amorphous silica and largely crystalline hafnia", "design": {"dopant": "Sr", "codopant": "Ge", "share": 50, "cations": 4}, "added_cations_1e14_per_cm2": {"Ge": 1.81, "Sr": 1.81}, "method": "Learned potentials made this structure. NEP89 quenched the two films, and PET-MAD relaxed them, and then, with every mass set to 25 u, melted the middle of the stack at 5000 K, held it at 3200 K for 4.5 ps, cooled it to 1400 K in 9 ps and then to 100 K, and relaxed it. r²SCAN at 500 eV (PAW, Γ point, dipole correction) then relaxed it for up to 12 steps, towards 0.12 eV/Å. Atoms tagged 0 stayed where the potentials put them, and those tagged 2 moved as one body. The undoped stacks' and crystalline oxides' values were calculated beforehand in the DFT code, with the same PAW files. A threshold shift is the vacuum step of a blank, which is the same stack with a layer of HfO₂, less this stack's. The blank's layer has as many cations as this one. What HSE06 adds to the blank is taken from a blank with eight. No cell was tested for whether bonds still join the silica to the hafnia.", "check_against_measurements": "At this dose the method failed its check. With La, Al and Y, mean shifts from the blank were 0.165 V off, where predicting no shift gives 0.166, though the three came out in the measured order. From the stack with no layer, which wasn't the check's zero, they were 0.05 V off. The measured values were interpolated or scaled from other doses, and the other elements and quantities are unchecked at this one. No measured shift was compared for Ge. Measured with Sr alone, in other stacks: the most negative of five caps of unknown dose (Kirsch et al., Applied Physics Letters, 2008), whose shifts were 0.25 to 0.6 V in size (Sivasubramani et al., VLSI Symposium 2007).", "limits": "There is no silicon channel, gate metal or fixed charge, and the layer was put at the interface by hand. The potentials have no explicit long-range electrostatics. PET-MAD's energies favour large dipoles more than r²SCAN's do, so it probably exaggerates differences between layers. The slab's free faces can set its gap. The melt's height is fixed by an assumed volume for each oxide, which the added thickness mostly repeats.", "note": "This is one small glass. Its step scatters from glass to glass by 0.6 to 1.2 V, depending on the layer, so only the mean of many is a prediction. A state's shares are as the DFT code divides it among the atoms, and another division would give other shares.", "zero_of_the_shifts": "The blank only adds HfO₂ to HfO₂, which should shift nothing, yet its vacuum step lies 0.21 ± 0.05 V from that of the stack with no layer, for an unknown cause. So the zero of these shifts is unsure by about that much, and those from the blank were mostly more negative than the measured ones.", "threshold_shift_of_all_cells_V": {"mean": -0.44, "standard_error": 0.072, "cells": 128, "mean_from_the_stack_with_no_layer": -0.226}, "r2SCAN": {"vacuum_step_hafnia_less_silica_eV": -0.951, "slab_gap_eV": 4.558, "highest_filled_state_shares": {"O": 0.95, "Si": 0.0, "Hf": 0.04, "Sr": 0.0, "Ge": 0.0}, "lowest_empty_state_shares": {"O": 0.42, "Si": 0.0, "Hf": 0.57, "Sr": 0.0, "Ge": 0.0}, "threshold_shift_V": -1.524, "largest_force_left_eV_per_angstrom": 0.108, "dopants": {"Ge": {"effective_coordination_number": 3.95, "oxygen_bond_angstrom": 1.734, "share_of_its_oxygens_on_Si": 0.5, "share_of_its_oxygens_on_Hf": 0.5}, "Sr": {"effective_coordination_number": 5.59, "oxygen_bond_angstrom": 2.603, "share_of_its_oxygens_on_Si": 0.18, "share_of_its_oxygens_on_Hf": 0.91}}, "Si_O_Si_bridges": 43, "oxygens_on_one_Si": 10, "O_O_bonds": 0}, "structure_from_the_learned_potentials": {"cell_angstrom": [10.5, 10.5, 28.0], "elements": "O O O O O O Si Si Si O O O Si O Si Si Si Si O O O O O Si O O O Si O O Si O O O Si O O O Si O O Si O O O O O Si Si O Si O O O O O Si O O Si O Si O Si Si Si O O Si O O O O Hf Hf O Hf Hf O O Hf O O O Hf O O O O O O O Hf O Hf O O O O O Hf Hf O O O Hf Hf Hf O Hf O Hf O O O Hf O Hf O O O O O Hf O O O O O Hf O O Hf O Hf O O O Hf O O Hf Hf O O O Sr Sr Ge O O Ge O O", "tags": "1100110000001101000110000111010110110110110000010000101110000101010101111222211212222121212221212122212221121111211212122121111222121111111122121111111111", "positions_angstrom": [[10.226, 2.991, 14.285], [3.147, 5.39, 10.644], [2.245, 6.961, 6.096], [9.739, 0.756, 5.31], [0.866, 1.144, 11.199], [7.351, 9.938, 10.125], [4.377, 3.445, 6.878], [8.325, 4.834, 6.658], [2.793, 5.748, 7.025], [3.972, 4.904, 6.246], [1.731, 2.239, 8.948], [9.006, 8.667, 5.638], [4.99, 1.789, 11.62], [4.1, 1.433, 12.907], [6.05, 4.673, 8.886], [8.169, 0.041, 11.431], [5.438, 9.182, 6.714], [8.047, 7.608, 6.435], [8.058, 1.578, 7.081], [1.948, 3.307, 11.58], [3.738, 7.875, 10.74], [2.16, 9.079, 7.847], [0.265, 2.458, 6.886], [9.608, 6.411, 8.669], [4.755, 3.789, 8.438], [6.981, 3.737, 9.86], [4.369, 9.161, 13.022], [0.653, 10.07, 11.365], [3.973, 8.956, 6.039], [8.409, 4.129, 11.951], [6.451, 1.424, 6.958], [8.416, 1.608, 10.967], [4.345, 3.056, 10.88], [10.213, 9.863, 7.517], [9.761, 4.806, 11.276], [10.342, 3.586, 10.333], [1.187, 9.284, 5.44], [5.525, 6.023, 9.644], [3.324, 4.099, 11.566], [9.506, 5.06, 7.771], [9.428, 6.016, 10.23], [8.382, 6.908, 16.07], [5.422, 9.258, 8.357], [1.712, 4.614, 7.497], [3.032, 2.526, 6.764], [6.487, 8.022, 6.308], [5.645, 2.652, 6.246], [3.957, 6.516, 9.827], [9.346, 2.083, 6.22], [3.34, 6.514, 8.337], [2.411, 8.58, 6.311], [6.914, 4.845, 7.505], [7.36, 10.312, 12.806], [8.411, 7.38, 8.044], [0.702, 9.399, 9.946], [9.614, 9.866, 11.83], [1.09, 2.546, 10.448], [0.404, 7.352, 8.44], [8.251, 6.157, 5.721], [1.647, 2.975, 7.519], [6.047, 0.08, 6.155], [3.189, 8.364, 12.224], [5.942, 1.275, 8.491], [7.567, 2.985, 11.165], [10.173, 9.781, 5.896], [5.952, 10.419, 9.409], [8.738, 3.546, 5.737], [1.854, 9.343, 12.203], [0.667, 8.96, 8.461], [5.063, 0.464, 10.68], [2.823, 7.087, 13.138], [3.339, 0.376, 15.342], [8.911, 7.354, 17.576], [1.973, 4.41, 21.158], [8.97, 4.404, 21.164], [0.222, 0.268, 20.866], [0.227, 6.993, 22.259], [5.342, 5.602, 17.107], [0.874, 6.478, 17.958], [7.224, 5.519, 20.879], [7.656, 9.796, 14.732], [7.224, 0.27, 20.873], [5.476, 5.85, 22.69], [0.206, 2.99, 20.675], [3.723, 1.74, 22.259], [8.909, 4.22, 19.081], [1.972, 0.6, 22.676], [8.924, 9.458, 19.031], [5.47, 3.038, 22.643], [5.656, 6.955, 18.718], [1.982, 8.293, 22.622], [3.74, 8.242, 20.671], [0.218, 1.742, 22.258], [3.487, 6.413, 17.672], [3.731, 6.996, 22.258], [9.01, 5.544, 15.426], [8.977, 8.291, 22.636], [7.236, 9.786, 16.933], [1.977, 5.854, 22.682], [1.965, 3.04, 22.625], [5.477, 9.655, 21.154], [0.242, 8.243, 18.438], [8.973, 0.595, 22.684], [3.726, 0.27, 20.864], [5.481, 8.292, 22.634], [7.155, 3.241, 18.48], [4.878, 0.185, 16.997], [5.476, 4.404, 21.167], [5.736, 1.799, 18.118], [3.911, 2.795, 18.558], [3.29, 1.125, 17.782], [7.114, 8.271, 18.377], [5.468, 0.595, 22.682], [0.311, 1.245, 18.071], [4.296, 8.854, 16.812], [7.221, 1.742, 22.266], [5.456, 9.557, 18.983], [8.972, 9.654, 21.157], [4.788, 5.977, 15.171], [8.98, 5.848, 22.688], [3.731, 2.991, 20.678], [5.835, 0.3, 15.002], [3.728, 5.517, 20.874], [9.164, 0.217, 17.39], [8.963, 0.586, 15.319], [3.799, 3.964, 16.956], [8.562, 2.187, 17.502], [8.964, 3.038, 22.642], [7.219, 2.988, 20.681], [1.975, 9.659, 21.151], [0.114, 9.452, 16.876], [0.223, 5.516, 20.873], [3.852, 8.14, 18.572], [1.96, 3.901, 18.95], [10.489, 3.096, 18.484], [2.04, 9.04, 19.01], [0.553, 3.795, 16.684], [6.777, 4.203, 16.792], [2.048, 5.112, 17.21], [5.418, 4.274, 19.045], [0.221, 8.241, 20.673], [7.229, 6.995, 22.265], [0.107, 4.801, 14.461], [7.23, 8.24, 20.676], [3.783, 4.471, 13.061], [0.083, 5.354, 12.54], [1.225, 1.332, 15.718], [7.926, 2.926, 15.049], [3.458, 5.807, 14.142], [6.815, 6.976, 16.526], [1.994, 5.389, 15.086], [4.354, 0.109, 14.003], [8.542, 8.058, 14.934], [6.397, 2.44, 12.17]]}, "structure_after_r2SCAN": {"cell_angstrom": [10.5, 10.5, 28.0], "elements": "O O O O O O Si Si Si O O O Si O Si Si Si Si O O O O O Si O O O Si O O Si O O O Si O O O Si O O Si O O O O O Si Si O Si O O O O O Si O O Si O Si O Si Si Si O O Si O O O O Hf Hf O Hf Hf O O Hf O O O Hf O O O O O O O Hf O Hf O O O O O Hf Hf O O O Hf Hf Hf O Hf O Hf O O O Hf O Hf O O O O O Hf O O O O O Hf O O Hf O Hf O O O Hf O O Hf Hf O O O Sr Sr Ge O O Ge O O", "tags": "1100110000001101000110000111010110110110110000010000101110000101010101111222211212222121212221212122212221121111211212122121111222121111111122121111111111", "positions_angstrom": [[9.824, 2.78, 14.148], [3.097, 5.341, 10.593], [2.245, 6.961, 6.096], [9.739, 0.756, 5.31], [0.759, 1.124, 11.15], [7.347, 9.913, 10.078], [4.377, 3.445, 6.878], [8.325, 4.834, 6.658], [2.793, 5.748, 7.025], [3.972, 4.904, 6.246], [1.731, 2.239, 8.948], [9.006, 8.667, 5.638], [4.927, 1.768, 11.579], [3.976, 1.409, 12.815], [6.05, 4.673, 8.886], [8.086, 0.013, 11.427], [5.438, 9.182, 6.714], [8.047, 7.608, 6.435], [8.058, 1.578, 7.081], [1.882, 3.265, 11.543], [3.655, 7.834, 10.72], [2.16, 9.079, 7.847], [0.265, 2.458, 6.886], [9.608, 6.411, 8.669], [4.755, 3.789, 8.438], [6.949, 3.702, 9.836], [4.242, 9.085, 12.976], [0.554, 10.058, 11.358], [3.973, 8.956, 6.039], [8.323, 4.135, 11.913], [6.451, 1.424, 6.958], [8.325, 1.584, 10.983], [4.29, 3.029, 10.829], [10.213, 9.863, 7.517], [9.7, 4.774, 11.258], [10.266, 3.559, 10.289], [1.187, 9.284, 5.44], [5.507, 6.007, 9.661], [3.256, 4.053, 11.521], [9.506, 5.06, 7.771], [9.411, 6.01, 10.224], [8.0, 6.712, 15.956], [5.422, 9.258, 8.357], [1.712, 4.614, 7.497], [3.032, 2.526, 6.764], [6.487, 8.022, 6.308], [5.645, 2.652, 6.246], [3.929, 6.481, 9.83], [9.346, 2.083, 6.22], [3.34, 6.514, 8.337], [2.411, 8.58, 6.311], [6.914, 4.845, 7.505], [7.185, 10.255, 12.733], [8.411, 7.38, 8.044], [0.605, 9.378, 9.944], [9.528, 9.857, 11.854], [1.014, 2.524, 10.417], [0.404, 7.352, 8.44], [8.251, 6.157, 5.721], [1.647, 2.975, 7.519], [6.047, 0.08, 6.155], [3.051, 8.303, 12.184], [5.942, 1.275, 8.491], [7.498, 2.97, 11.164], [10.173, 9.781, 5.896], [5.947, 10.414, 9.396], [8.738, 3.546, 5.737], [1.766, 9.346, 12.179], [0.667, 8.96, 8.461], [5.048, 0.442, 10.653], [2.597, 7.029, 13.046], [3.013, 0.286, 15.165], [8.533, 7.181, 17.454], [1.537, 4.238, 21.018], [8.534, 4.232, 21.024], [-0.215, 0.097, 20.726], [-0.21, 6.822, 22.12], [4.947, 5.442, 17.025], [0.494, 6.368, 17.711], [6.788, 5.347, 20.739], [7.31, 9.625, 14.648], [6.788, 0.098, 20.733], [5.039, 5.678, 22.55], [-0.231, 2.818, 20.535], [3.286, 1.569, 22.119], [8.473, 4.063, 18.942], [1.535, 0.429, 22.536], [8.497, 9.287, 18.902], [5.034, 2.866, 22.504], [5.239, 6.809, 18.61], [1.545, 8.122, 22.482], [3.304, 8.071, 20.531], [-0.219, 1.57, 22.118], [3.091, 6.221, 17.622], [3.295, 6.824, 22.119], [8.594, 5.341, 15.296], [8.541, 8.119, 22.496], [6.842, 9.599, 16.805], [1.541, 5.682, 22.542], [1.528, 2.868, 22.485], [5.04, 9.484, 21.015], [-0.166, 8.082, 18.309], [8.537, 0.424, 22.544], [3.29, 0.098, 20.724], [5.045, 8.12, 22.494], [6.731, 3.074, 18.341], [4.486, 0.032, 16.889], [5.04, 4.233, 21.027], [5.313, 1.627, 18.025], [3.49, 2.629, 18.42], [2.866, 0.968, 17.621], [6.711, 8.093, 18.251], [5.032, 0.423, 22.542], [-0.124, 1.112, 18.0], [3.84, 8.72, 16.676], [6.784, 1.57, 22.126], [5.04, 9.394, 18.829], [8.536, 9.483, 21.017], [4.389, 5.976, 15.149], [8.543, 5.676, 22.548], [3.294, 2.819, 20.538], [5.547, 0.251, 14.931], [3.292, 5.346, 20.734], [8.746, 0.07, 17.298], [8.609, 0.398, 15.237], [3.409, 3.793, 16.816], [8.141, 2.03, 17.36], [8.528, 2.867, 22.502], [6.782, 2.817, 20.541], [1.538, 9.488, 21.011], [-0.289, 9.33, 16.774], [-0.214, 5.344, 20.733], [3.423, 7.986, 18.434], [1.532, 3.755, 18.8], [10.063, 2.97, 18.337], [1.617, 8.884, 18.877], [0.154, 3.655, 16.522], [6.346, 4.009, 16.648], [1.678, 4.955, 17.071], [4.997, 4.11, 18.909], [-0.216, 8.069, 20.534], [6.792, 6.824, 22.126], [-0.256, 4.563, 14.439], [6.794, 8.068, 20.536], [3.685, 4.432, 13.021], [0.021, 5.239, 12.544], [0.847, 1.023, 15.673], [7.478, 2.724, 14.892], [3.127, 5.716, 14.067], [6.445, 6.781, 16.444], [1.661, 5.219, 14.949], [4.107, 0.064, 13.89], [8.157, 7.868, 14.823], [6.311, 2.444, 12.172]]}, "run_times": ["melt and quench of 2 cells with the learned potential PET-MAD, 64 runs (154 atoms): 1,842 to 5,367 s each on 4 vCPUs (AMD EPYC, Intel Xeon).", "r²SCAN relaxation, 128 runs (154 atoms): 109 to 813 s each on 16 vCPUs (AMD EPYC, Intel Xeon).", "HSE06 single point, 4 runs (154 atoms): 447 to 645 s each on 16 vCPUs (AMD EPYC)."]}